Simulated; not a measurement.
{"formula": "NiGa2O4", "space_group": "Imma", "property": "band gap and magnetic moments under pressure", "method": {"name": "r²SCAN+U (U = 2.4 eV on Ni), from cells of slightly less and more volume with the shape and atoms relaxed, at 0 K", "program": "dft", "known_error": "In our tests of r²SCAN on nine mostly stiff crystals without moments, the gap's dE/d ln V was on average 1.0 eV from the measured one and its dE/dP 7 meV per GPa, though a soft crystal's error per GPa can be many times that, and those tests say nothing of a magnet's slopes."}, "notes": ["The remaining notes are on the crystal's structure and ground state.", "In our tests on oxides of divalent Mn or Ni, the gap in r²SCAN with a U was mostly too narrow, by up to 1.8 eV.", "r²SCAN+U can choose the wrong magnetic order, or give one to a crystal that really has none.", "With a U, an order of the d orbitals can distort a crystal far more than it really does."], "caution": "The crystal's structure or ground state is in some doubt; see the notes after the results.", "structure": {"cell": {"a": 5.865, "b": 6.04, "c": 8.178}, "sites": [["Ni", "4e", 0, 0.25, 0.6334], ["Ga", "4a", 0, 0, 0], ["Ga", "4c", 0.25, 0.25, 0.25], ["O", "8h", 0, 0.0306, 0.2413], ["O", "8i", 0.2259, 0.25, 0.0069]], "relaxed_in": "r²SCAN+U (U = 2.4 eV on Ni)", "starting_structure": "a calculated one from the Materials Project"}, "values": {"gap_slope_with_pressure_meV_per_GPa": 21.2, "gap_slope_with_log_volume_eV": -4.08, "least_direct_gap_slope_with_log_volume_eV": -4.27, "log_moment_slope_with_log_volume": 0.04, "hydrostatic_bulk_modulus_GPa": 192}, "ground_state": {"method": "r²SCAN+U", "program": "dft", "energy_above_hull_meV_per_atom": 97, "band_gap_eV": 2.69, "magnetic_order": "antiferromagnetic"}, "notes_on_the_results": {"notes": ["With 2% less and more volume (steps of 0.02 in ln V), and the shape and atoms relaxed, in the same magnetic order, the pressure changes by +4.00 and −3.69 GPa, which is a bulk modulus of 192 GPa. Each 1% of volume changes a by 0.31%, b by 0.22% and c by 0.48%.", "The r²SCAN+U gap changes by +79 meV when squeezed and by −84 meV when stretched, so dE/d ln V is −4.08 eV and dE/dP is 21.2 meV per GPa.", "The least direct gap changes by +83 meV when squeezed and by −87 meV when stretched, so its dE/d ln V is −4.27 eV and its dE/dP is 22.2 meV per GPa.", "The integral of the spin density's size, which is 0.29 μB per atom, changes by −0.09% when squeezed and by +0.08% when stretched, so d ln m/d ln V is 0.04.", "The remaining notes are on the crystal's structure and ground state.", "The crystal's relaxation began in space group I4_1/amd with 14 atoms in the primitive cell, and didn't keep that symmetry.", "The crystal lies 97 meV per atom above another structure of this formula, one from OQMD in space group P4_122."]}, "run_times": {"this_property": ["r²SCAN+U relaxation in a fixed cell, 8 runs (28 atoms, 144 k-points, spin-polarised): from 21 s (1 step) to 65 s (4 steps) on 16 vCPUs (AMD EPYC), summing to 5.6 min.", "r²SCAN+U single point with band energies, 3 runs (28 atoms, 144 k-points, bands at 47 k-points, spin-polarised): 25 to 35 s each on 16 vCPUs, summing to 88 s.", "Together these used 1.9 vCPU-hours."]}}